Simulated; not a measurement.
{"formula": "Rb2TiOs3O12", "space_group": "C2", "property": "refractive index and optical absorption", "method": {"name": "r²SCAN by independent particles, moved to HSE06's gap, without excitons, local fields, phonons or spin–orbit coupling", "program": "dft", "known_error": "Our tests don't cover a spectrum that fails its checks."}, "notes": ["Optical spectrum by independent particles, in the DFT code with r²SCAN, without excitons, local fields, phonons or spin–orbit coupling. Every transition is moved up by 0.75 eV, which makes the least direct gap 0.87 eV, as in HSE06. That is also its band gap.", "Coordinates of k are in the reciprocal axes of the conventional cell.", "The remaining notes are on the crystal's structure and ground state.", "With spin–orbit coupling a gap in r²SCAN is usually too narrow, so it needn't be nearer the real one than the gap without.", "The magnetic orders were compared without spin–orbit coupling, which is strong on Os, and can change which is lowest.", "r²SCAN can choose the wrong magnetic order, or give one to a crystal that really has none."], "caution": "Some of these results are doubtful; see the notes after them.", "values": {"refractive_index_at_589_nm": null, "onset_of_direct_absorption_at_1_per_μm_eV": null}, "structure": {"cell": {"a": 12.402, "b": 7.166, "c": 12.416, "beta": 109.02}, "sites": [["Rb", "4c", 0.1857, 0, 0.062], ["Rb", "4c", 0.1875, 0.5151, 0.5677], ["Ti", "4c", 0.2446, 0.9948, 0.7385], ["Os", "2a", 0, 0.4969, 0], ["Os", "2b", 0, 0.0028, 0.5], ["Os", "4c", 0.0003, 0.7537, 0.2497], ["Os", "4c", 0.0047, 0.253, 0.7514], ["O", "4c", 0.0222, 0.8023, 0.405], ["O", "4c", 0.0243, 0.1877, 0.4039], ["O", "4c", 0.0314, 0.0054, 0.2173], ["O", "4c", 0.0311, 0.4996, 0.7161], ["O", "4c", 0.0317, 0.3005, 0.9134], ["O", "4c", 0.0352, 0.6883, 0.9049], ["O", "4c", 0.1456, 0.5157, 0.0892], ["O", "4c", 0.1501, 0.3121, 0.276], ["O", "4c", 0.1528, 0.698, 0.2764], ["O", "4c", 0.1573, 0.1921, 0.7893], ["O", "4c", 0.1578, 0.8157, 0.7857], ["O", "4c", 0.1616, 0, 0.5866]], "relaxed_in": "r²SCAN", "starting_structure": "a calculated one from the Alexandria database"}, "ground_state": {"method": "r²SCAN", "program": "dft", "energy_above_hull_meV_per_atom": 29, "magnetic_order": "ferrimagnetic"}, "notes_on_the_results": {"notes": ["The unshifted direct gap is under 0.15 eV. The dipoles grow as one over that gap, and a shift doesn't shrink them, so the absorption near the edge can be far too high. So none of the figures in these notes is given as a value.", "The transition across r²SCAN's least direct gap, at a point near k = (0, 0.08, 0.5), is weak: its Kane energy 2|p|²/m is 0.02 eV, as a mean over polarisations. The first one at that point whose mean Kane energy is 1 eV or more lies 2.48 eV higher.", "Averaged over polarisations, absorption reaches 1 per μm (10⁴ cm⁻¹) at 0.87 eV, which is at the band gap of 0.87 eV, and 10 per μm at 1.08 eV. At 589 nm (2.10 eV) it is 39 per μm.", "Some polarisation reaches 1 per μm at 0.87 eV, and at 0.97 eV all of them do, a spread of 0.10 eV. The first polarisation lies along b and the last nearly perpendicular to the bc plane, 90° apart.", "Up to 8 eV, the mean ε₂, smoothed by 0.1 eV, has peaks of 18 at 1.6 eV, 10 at 3.8 eV and 3.4 at 5.7 eV.", "With the ions held, the mean permittivity is 12.84 in the static limit, for a long-wave index of 3.58 and a birefringence of 0.985. At 589 nm the mean refractive index is 1.73 (1.89 along b, 1.61 along c and 2.22 perpendicular to the bc plane), with a birefringence of 0.608. That photon's energy lies above the direct gap, so the index there is the real part of a complex one, and can change fast with the wavelength. The mean index doesn't rise from 656 nm to 486, where it is 2.30 and 1.74, so it has no Abbe number.", "Sunlight (AM1.5G) offers 52.1 mA/cm² above the band gap of 0.87 eV, of which a film 500 nm thick on a mirror, with no reflection at its front, absorbs 52.0. With only the radiative loss of a perfect absorber with that gap, the film's efficiency would be 28.1%.", "The shift exceeds the gap that it corrects, so the strength of the absorption near the edge is uncertain. In a magnet one shift for all transitions is crude, and those within an ion's own shell, which colour many such crystals, are missing. If p, d or f levels of Os form a band edge, spin–orbit coupling mixes them, which can brighten a weak or forbidden transition, though not one that parity forbids, and can shrink the spread between polarisations.", "HSE06 can hold up moments and open a false gap in a compound of a 4d or 5d metal that is really a metal, as many ruthenates and molybdates are.", "The remaining notes are on the crystal's structure and ground state.", "The crystal's relaxation began in space group R-3m with 18 atoms in the primitive cell, and didn't keep that symmetry.", "Against the structure on which the magnetic orders were first compared, the lowest one's relaxation shifts atoms by up to 0.15 Å.", "Without a U, the gap in r²SCAN of a compound with moments on an open d shell can be several times too narrow."]}, "run_times": {"this_property": ["HSE06 single point with band energies, 3 runs (36 atoms, 15 k-points, spin-polarised): from 4.0 min (bands at 5 k-points) to 4.3 min (bands at 9 k-points) on 16 vCPUs (Intel Xeon), summing to 12 min.", "PBEsol+U single point, 7 runs (36 atoms, 4 k-points, spin-polarised): 19 to 32 s each on 4 vCPUs (Intel Xeon), summing to 3.1 min.", "PBEsol+U search for the lowest filling of the orbitals (36 atoms, 4 k-points, spin-polarised, light settings): 5.4 min on 4 vCPUs (Intel Xeon).", "r²SCAN single point with independent-particle optics (36 atoms, 81 k-points, 301 bands, k·p interpolation between the k-points, spin-polarised): 5.2 min on 16 vCPUs (Intel Xeon).", "r²SCAN single point with independent-particle optics (36 atoms, 81 k-points, 1 k-point for the optics, 82 empty bands, spin-polarised): 2.5 min on 16 vCPUs (Intel Xeon).", "Together these used 5.9 vCPU-hours."]}}